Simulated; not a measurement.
{"formula": "ErCl3", "space_group": "C2/m", "property": "relaxed structure and ground state", "method": {"name": "LDA", "program": "our DFT code", "in_general": "The crystal is relaxed with density functional theory in our DFT code, a plane-wave PAW code, using LDA, the local density approximation, with spin. DFT starts from a learned potential's guess (PET-MAD or PET-OMat) where that lies near the starting structure, and from the starting structure too where the guess goes far. A few collinear magnetic orders are tried wherever a moment survives, and the relaxation keeps the starting symmetry unless such an order lowers it. All this is at 0 K, for perfectly ordered crystals, without zero-point energy, spin–orbit coupling, a Hubbard U or long-range dispersion forces.", "caveats": ["Holding 4f in the core can leave false steps in formation energy against La and Lu, which keep it in the valence. We haven't measured them in LDA. A frozen 4f shell overstates the lanthanides' contraction. In our r²SCAN tests against measured cells, insulators' volumes were typically 2% too large with Pr or Nd and 1 to 2% too small with Dy to Tm, against 0.5% too large with Y, La or Lu.", "Its PAW files were made for PBE, and in tests two programs' LDA formation energies typically differed by 0.01 eV per atom, and by 0.02 in oxides.", "Our PAW files hold the 4f electrons of Er in the core, as those of a trivalent ion, so its 4f moments and levels are left out unless a method treats that shell by name."]}, "notes": ["Er is calculated as trivalent, with its 4f electrons held in the core, so their moment and levels are left out. Its PAW file is pslibrary's, regenerated by Quantum ESPRESSO 7.5's atomic code with an added f projector that was set by agreement with VASP.", "Holding 4f in the core can leave false steps in formation energy against La and Lu, which keep it in the valence. We haven't measured them in LDA. A frozen 4f shell overstates the lanthanides' contraction. In our r²SCAN tests against measured cells, insulators' volumes were typically 2% too large with Pr or Nd and 1 to 2% too small with Dy to Tm, against 0.5% too large with Y, La or Lu."], "values": {"volume_Å3_per_atom": 27.39, "density_g_per_cm3": 4.15, "formation_energy_eV_per_atom": -2.486, "band_gap_eV": 4.39, "least_direct_gap_eV": 4.53, "magnetic_order_without_4f_moments": "none"}, "structure": {"cell": {"a": 6.657, "b": 11.453, "c": 6.152, "beta": 110.92}, "sites": [["Er", "4g", 0, 0.1666, 0], ["Cl", "4i", 0.2183, 0, 0.2579], ["Cl", "8j", 0.2389, 0.1785, 0.7512]], "relaxed_in": "LDA", "starting_structure": "a measured one from the Crystallography Open Database", "before_relaxation": {"space_group": "C2/m", "cell": {"a": 6.804, "b": 11.746, "c": 6.319, "beta": 110.85}, "sites": [["Er", "4g", 0, 0.1662, 0], ["Cl", "4i", 0.2199, 0, 0.2475], ["Cl", "8j", 0.2411, 0.1776, 0.7537]]}}, "measured": ["Measured at an unlisted temperature: a = 6.804 Å, b = 11.746 Å, c = 6.319 Å and β = 110.85° (European Physical Journal B, 2000; COD 6000034). The relaxed volume is 7.2% smaller. In the measured cell, the relaxed fractional coordinates put every atom within 0.07 Å of its measured place."], "notes_on_the_results": {"notes": ["Relaxed ErCl₃: space group C2/m, 8 atoms in the primitive cell, 27.39 Å³ per atom, 4.15 g/cm³", "Neighbours: Er has 6 Cl at 2.57 Å [ErCl₆ octahedron, angles 84 to 94°]. Cl1 has 2 Er at 2.57 Å (96° apart). Cl2 has 2 Er at 2.57 Å (96° apart). The shortest Er–Er distance is 3.82 Å.", "The strongest bonds, judged by their lengths, form layers, and the shortest contact between those is Cl–Cl at 3.55 Å.", "DFT ends in this structure both from the starting structure and from a learned potential's guess.", "Formation energy: −2.486 eV per atom, from hcp Er (space group P6_3/mmc) and Cl₂ molecules.", "Magnetism: no moments survive from a start with parallel spins. Er's 4f moment is left out, since its 4f electrons are held in the core.", "Band gap (LDA): 4.39 eV, indirect, from Γ to the zone-boundary point k = (0, 1, 0). The least direct gap is 4.53 eV, at the zone-boundary point k = (0, 1, 0). Here k is in the reciprocal axes of the conventional cell."]}, "run_times": {"this_calculation": ["Our DFT code, LDA single point, 2 runs (8 atoms, spin-polarised): 4 s (32 k-points) and 4 s (36 k-points) on 4 vCPUs (AMD EPYC).", "Our DFT code, LDA relaxation, 4 runs (8 atoms): from 4 s (40 k-points, 2 steps) to 25 s (32 k-points, 13 steps) on 4 vCPUs (AMD EPYC), summing to 47 s.", "Our DFT code, LDA relaxation (8 atoms, 192 k-points, 2 steps): 7 s on 16 vCPUs (Intel Xeon).", "Our DFT code, LDA single point with band energies, 2 runs (8 atoms, 40 k-points): 3 s (bands at 21 k-points) and 7 s (bands at 112 k-points) on 4 vCPUs (AMD EPYC).", "Together these used 6.2 vCPU-minutes."]}}